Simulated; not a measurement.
{"formula": "Y2H2BrCl3", "space_group": "P3m1", "property": "effective masses", "method": {"name": "r²SCAN+rVV10 without spin–orbit coupling or phonons, as the bare bands' conductivity masses, averaged over each edge's carriers at 300 K", "program": "The DFT code and BoltzTraP2 26.3.1", "known_error": "In our tests against HSE06 with spin–orbit coupling, r²SCAN's mean masses were 8% off for the electrons of 12 semiconductors and 13% off for the holes of nine, which were mostly too light."}, "notes": ["A carrier's mass is the harmonic mean over directions.", "The distance to the next band is the least at one k-point, among the states within 0.1 eV of the edge.", "The remaining notes are on the crystal's structure and ground state.", "The gap of a halide in r²SCAN+rVV10 is typically 25 to 35% too narrow, by our tests."], "structure": {"cell": {"a": 3.751, "c": 13.212}, "sites": [["Y", "1a", 0, 0, 0], ["Y", "1a", 0, 0, 0.4877], ["H", "1b", "1/3", "2/3", 0.4878], ["H", "1c", "2/3", "1/3", 0.9984], ["Br", "1b", "1/3", "2/3", 0.8534], ["Cl", "1b", "1/3", "2/3", 0.1314], ["Cl", "1c", "2/3", "1/3", 0.3557], ["Cl", "1c", "2/3", "1/3", 0.6198]], "relaxed_in": "r²SCAN+rVV10", "starting_structure": "a calculated one from the Open Quantum Materials Database"}, "values": {"electron_mass_mₑ": 2.4, "electron_masses_by_direction_mₑ": {"in the ab plane": 2.2, "along c": 2.8}, "electron_density_of_states_mass_mₑ": 6.2, "effective_density_of_conduction_states_at_300_K_per_cm3": 3.9e+20, "conduction_bottom_at": "Γ", "distance_to_the_next_conduction_band_eV": 0.01, "hole_mass_mₑ": 2.5, "hole_masses_by_direction_mₑ": {"in the ab plane": 2.3, "along c": 3.1}, "hole_density_of_states_mass_mₑ": 3.9, "effective_density_of_valence_states_at_300_K_per_cm3": 1.9e+20, "valence_top_at": "Γ", "distance_to_the_next_valence_band_eV": 0.29}, "ground_state": {"method": "r²SCAN+rVV10", "program": "dft", "energy_above_hull_meV_per_atom": 1, "magnetic_order": "none"}, "run_times": {"this_property": ["r²SCAN+rVV10 single point with band energies, 2 runs (8 atoms, 72 k-points): 6 s (bands at 1 k-point) and 10 s (bands at 54 k-points) on 4 vCPUs.", "r²SCAN+rVV10 single point with band energies, 4 runs (8 atoms, 72 k-points): from 5 s (bands at 178 k-points) to 10 s (bands at 320 k-points) on 16 vCPUs (AMD EPYC), summing to 30 s.", "BoltzTraP2, band interpolation and Boltzmann transport (8 atoms, 8 bands, 330 irreducible k-points): 6 s on 4 vCPUs (Intel Xeon).", "Together these used 9.5 vCPU-minutes."]}}